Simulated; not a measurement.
{"formula": "KTcO4", "space_group": "I4_1/a", "property": "point defect", "of": {"defect": "C on O's site"}, "method": {"name": "r²SCAN supercell at one k-point, searched from several starting structures in PBEsol, corrected for its size, and set against HSE06's band edges", "program": "VASP 6.6.1, with our DFT code for the band edges and the permittivity, and pydefect 0.10.1 for the correction", "known_error": "Twenty-four acceptors' levels were 0.26 eV from measured ones on average, and mostly too deep; formation energies were 0.5 eV off for Schottky and Frenkel pairs, nearly all in halides, and a like calculation of neutral oxygen vacancies was 0.8 eV off."}, "notes": ["Charges from +4 to −2 were calculated, in a supercell of 60 atoms whose images lie 10.9 Å apart. There, at one mean-value k-point, away from Γ, VASP relaxed 24 defect structures with PBEsol, and then, with r²SCAN, the best at each charge that the defect held. A relaxation stops, often at its first step in the second functional, once it is predicted to gain under 4 meV more in the first or 8 meV in the second, and that gain is counted. One that runs out of steps may have up to 50 meV left. The size correction (after Kumagai and Oba) uses a static permittivity of 4.8 to 5.6 by axis.", "Only the nearest neighbours are listed, so longer bonds may be left out.", "The remaining notes are on the crystal's structure and ground state.", "The gap in r²SCAN is typically 20 to 30% too narrow, by our tests."], "caution": "Some of these results are doubtful; see the notes after them.", "values": {"stable_charges": null, "transition_levels": null, "formation_energy_with_fermi_level_at_valence_band_top_eV": null, "formation_energy_with_fermi_level_in_mid_gap_eV": null}, "structure": {"origin_choice": 2, "cell": {"a": 5.657, "c": 12.62}, "sites": [["K", "4a", 0, 0.25, 0.125], ["Tc", "4b", 0, 0.25, 0.625], ["O", "16f", 0.1198, 0.0314, 0.7024]], "relaxed_in": "r²SCAN", "starting_structure": "a calculated one from the Materials Project"}, "ground_state": {"method": "r²SCAN", "program": "our DFT code", "energy_above_hull_meV_per_atom": 0, "magnetic_order": "none"}, "notes_on_the_results": {"notes": ["The band edges are HSE06's, by our DFT code, 4.8 eV apart. Aligned by the mean electrostatic potential, HSE06's valence-band top lies 0.70 eV below r²SCAN's, and its conduction-band bottom 0.35 eV above r²SCAN's, whose gap is 3.72 eV with the supercell's settings. Unless it is said below, a deep level stays put while those edges move, so its depth changes by that edge's shift.", "The defect's levels aren't settled, since at a charge of +4 the whole cell rearranged. Started from the same rearrangement, the perfect supercell gains nothing that matters in PBEsol, so the rearrangement is the defect's own, and reaches too far for this cell.", "The study goes on without counting those runs of the defect, so none of the numbers below is settled. That leaves no calculated state at a charge of +4, though one there may be stable. It may lie far lower, so any formation energy below may be far too high, and any charge beyond those that were calculated is a guess. As the Fermi level rises through the gap, the defect's charge goes from +3 to +2, then +1, then 0, then −1. (+3/+2) lies 0.40 eV above the valence-band top and 4.37 eV below the conduction-band bottom. (+2/+1) lies 2.36 eV above the valence-band top and 2.41 eV below the conduction-band bottom. (+1/0) lies 3.76 eV above the valence-band top and 1.01 eV below the conduction-band bottom. (0/−1) lies 4.40 eV above the valence-band top and 0.37 eV below the conduction-band bottom.", "At a charge of −1, with one unpaired electron and 65% of the atoms' spin on one Tc, it has 1 O at 1.21 Å and 1 Tc at 1.78 Å, where O had 1 Tc at 1.72 Å, and lies 0.7 Å off the site, and 2 O atoms have moved 2.8 to 3.3 Å towards the defect's site. At a charge of 0, it has 1 O at 1.20 Å and 1 Tc at 1.80 Å, where O had 1 Tc at 1.72 Å, and lies 0.6 Å off the site, and 2 O atoms have moved 2.9 to 3.2 Å towards the defect's site. At a charge of +1, with one unpaired electron and 81% of the atoms' spin on one Tc and two O, it has 1 O at 1.18 Å and 1 Tc at 1.84 Å, where O had 1 Tc at 1.72 Å, and lies 0.6 Å off the site, and 2 O atoms have moved 2.8 to 3.3 Å towards the defect's site. At a charge of +2, it has 1 O at 1.15 Å, where O had 1 Tc at 1.72 Å (of which 1 Tc is now 1.96 Å away), and lies 0.6 Å off the site, and 2 O atoms have moved 2.9 to 3.3 Å towards the defect's site. At a charge of +3, with one unpaired electron and 66% of the atoms' spin on one Tc, it has 1 O at 1.13 Å, where O had 1 Tc at 1.72 Å (of which 1 Tc is now 2.16 Å away), and lies 0.6 Å off the site, and 2 O atoms have moved 2.9 to 3.3 Å towards the defect's site.", "Formation energy, not settled: 3.31 eV with the Fermi level in mid-gap (−1.83 eV at the valence-band top and 4.31 eV at the conduction-band bottom), under the conditions of growth that favour the defect most, with chemical potentials, counted from the elements at 0 K, of −1.00 eV for C and −1.71 eV for O, in equilibrium with solid TcO₂ from the Materials Project and solid K₂CO₃ from the Materials Project. Where the energy is below zero, the defect would form until it had moved the Fermi level.", "At a charge of +2 the defect can capture an electron from the conduction-band bottom, which frees 2.41 eV. Its luminescence isn't settled, since its levels aren't, so these numbers are only for information. The atoms then move, by 2.8 amu^½ Å in mass-weighted distance, and give 0.82 eV to phonons, so the emission peaks at 1.59 eV. Of that relaxation, 0.30 eV is the correction for the cell's size, mostly for the ions' polarisation beyond it. The motion and its forces are only those within the cell. By the forces that set off that motion, the phonons' mean energy is 61 meV, and so the Huang–Rhys factor is 13. That makes the band 0.53 eV wide at half its height in the cold, and 0.58 eV at 300 K. The two states' parabolas cross 0.77 eV up, which is the classical barrier to capture without light. Any error in HSE06's gap passes into these energies.", "At a charge of +4 at least one starting structure didn't settle, or rearranged the whole cell, and is left out.", "These further numbers aren't settled. A state at a charge of +4 isn't counted, since the whole cell rearranged. If it is counted, then by r²SCAN's own states, at +4, +3, +2, +1, 0, −1 and −2, (+4/+2) lies 1.05 eV above the valence-band top.", "The remaining notes are on the crystal's structure and ground state.", "Learned potentials relaxed some other structures of this formula and put them higher, and DFT didn't calculate them, so one may still be lower."]}, "run_times": {"this_property": ["Our DFT code, r²SCAN single point (12 atoms, 4×4×4 k-mesh): 7 s on 4 vCPUs (AMD EPYC).", "Our DFT code, HSE06 single point (12 atoms, 32 k-points): 39 s on 16 vCPUs (AMD EPYC).", "Our DFT code, r²SCAN single point with band energies (12 atoms, 5×5×5 k-mesh, bands at 4 k-points): 7 s on 4 vCPUs (AMD EPYC).", "Our DFT code, r²SCAN DFPT Γ-point phonons, permittivity and Born charges with their ground state (12 atoms, 4×4×4 k-mesh, further k-points of its own for the field's response): 20 s on 16 vCPUs (AMD EPYC).", "pydefect, finite-size charge corrections, 31 runs: 2 to 3 s each on 4 vCPUs, summing to 70 s.", "Its runs, timed or not, include those on the perfect crystal, and any on an element, but not those behind its hull of competing phases."]}}